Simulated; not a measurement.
{"formula": "KNa2PS4", "space_group": "I-42m", "property": "effective masses", "method": {"name": "r²SCAN+rVV10 without spin–orbit coupling or phonons, as the bare bands' conductivity masses, averaged over each edge's carriers at 300 K", "program": "The DFT code and BoltzTraP2 26.3.1", "known_error": "In our tests against HSE06 with spin–orbit coupling, r²SCAN's mean masses were 8% off for the electrons of 12 semiconductors and 13% off for the holes of nine, which were mostly too light."}, "notes": ["A carrier's mass is the harmonic mean over directions.", "The distance to the next band is the least at one k-point, among the states within 0.1 eV of the edge.", "Coordinates of k are in the reciprocal axes of the conventional cell.", "The remaining notes are on the crystal's structure and ground state.", "The gap in r²SCAN+rVV10 is typically 20 to 30% too narrow, by our tests."], "structure": {"cell": {"a": 6.999, "c": 7.963}, "sites": [["K", "2a", 0, 0, 0], ["Na", "4d", 0, 0.5, 0.25], ["P", "2b", 0, 0, 0.5], ["S", "8i", 0.1722, 0.1722, 0.3565]], "relaxed_in": "r²SCAN+rVV10", "starting_structure": "a calculated one from the Open Quantum Materials Database"}, "values": {"electron_mass_mₑ": 0.7, "electron_masses_by_direction_mₑ": {"in the ab plane": 0.77, "along c": 0.59}, "electron_density_of_states_mass_mₑ": 0.69, "effective_density_of_conduction_states_at_300_K_per_cm3": 1.4e+19, "conduction_bottom_at": "zone-boundary point k = (0, 0, 1)", "distance_to_the_next_conduction_band_eV": 1.72, "hole_mass_mₑ": 2.0, "hole_masses_by_direction_mₑ": {"in the ab plane": 2.2, "along c": 1.6}, "hole_density_of_states_mass_mₑ": 3.9, "effective_density_of_valence_states_at_300_K_per_cm3": 1.9e+20, "valence_top_at": "zone-boundary point k = (0, 0, 1)", "distance_to_the_next_valence_band_eV": 0.0}, "ground_state": {"method": "r²SCAN+rVV10", "program": "dft", "energy_above_hull_meV_per_atom": 14, "magnetic_order": "none"}, "notes_on_the_results": {"notes": ["Two bands meet at the valence top, to within 5 meV."]}, "run_times": {"this_property": ["r²SCAN+rVV10 single point with band energies (8 atoms, 75 k-points, bands at 40 k-points): 14 s on 4 vCPUs (Intel Xeon).", "r²SCAN+rVV10 single point with band energies, 4 runs (8 atoms, 75 k-points): from 9 s (bands at 168 k-points) to 13 s (bands at 320 k-points) on 16 vCPUs (Intel Xeon), summing to 41 s.", "BoltzTraP2, band interpolation and Boltzmann transport (8 atoms, 4 bands, 364 irreducible k-points): 5 s on 4 vCPUs (Intel Xeon).", "Together these used 12 vCPU-minutes."]}}